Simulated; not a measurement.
{"formula": "SrRuO3", "space_group": "Pm-3m", "property": "vacancy", "of": {"defect": "Ru vacancy", "charge": 0}, "method": {"name": "r²SCAN supercell, relaxed in a fixed cell", "program": "dft", "known_error": "In 25 pure metals the vacancy's energy was 0.3 eV from the measured one on average and up to 1.1 eV off; no alloy or metallic compound was checked, and of magnetic compounds only two oxides, whose O vacancies were 0.3 and 0.9 eV too high."}, "notes": ["The remaining notes are on the crystal's structure and ground state.", "A real form can lie above another if it is made at high pressure or temperature. DFT can also misrank two forms, as r²SCAN puts rutile above anatase, and hcp Co above bcc.", "Without a U, r²SCAN can turn an insulating oxide or halide with moments into a metal.", "r²SCAN can give a metal moments that are too large, or that the real one lacks, and can choose the wrong order."], "caution": "The crystal's structure or ground state is in some doubt; see the notes after the results.", "structure": {"cell": {"a": 3.938}, "sites": [["Sr", "1a", 0, 0, 0], ["Ru", "1b", 0.5, 0.5, 0.5], ["O", "3c", 0, 0.5, 0.5]], "relaxed_in": "r²SCAN", "starting_structure": "a calculated one from the Materials Project"}, "values": {"formation_energy_with_its_atom_put_in_its_element_eV": null, "element_as": null, "change_of_net_moment_muB": null}, "ground_state": {"method": "r²SCAN", "program": "dft", "energy_above_hull_meV_per_atom": 26, "magnetic_order": "ferromagnetic"}, "notes_on_the_results": {"notes": ["Its energy isn't settled. The crystal itself has a lower form, into which the defect lets it relax. With the atom put back, the supercell of 60 atoms relaxes to 22 meV per atom under the crystal, or 1.32 eV in all. There O has moved furthest, by 0.34 Å, and to within 0.1 Å the space group is Imma. The electrons or holes that it frees crowd the bands of so small a supercell, which can make its energy far too high. In a supercell of 60 atoms that repeats every 9.6 Å, the calculation gave 1.37 eV for the vacancy, against hcp Ru (space group P6_3/mmc). The vacancy is set against the supercell relaxed without it, which lies 1.32 eV under the undistorted crystal. The cell's net moment changed by +0.73 μB. A lone vacancy's energy in this crystal may be very different, so nothing here counts as a value. A learned potential (PET-OMat) finds the crystal itself ready to distort, as DFT does, so DFT started from the undistorted crystal. Other minima weren't looked for, and one may be lower.", "The remaining notes are on the crystal's structure and ground state.", "The crystal lies 26 meV per atom above another structure of this formula, one from the Materials Project in space group Pnma.", "The ground state leaves out spin–orbit coupling, which is strong on Ru, and can change or remove the moments, and with them the order and any gap."]}, "run_times": {"this_property": ["The learned potential PET-OMat, relaxations of a supercell with a vacancy (59 atoms, 1 defect position): 21 s on 16 vCPUs (Intel Xeon).", "r²SCAN relaxation in a fixed cell, 2 runs (3×3×3 k-mesh, spin-polarised): 64 s (60 atoms, 6 steps) and 69 s (59 atoms, 7 steps) on 16 vCPUs (AMD EPYC).", "r²SCAN single point, 2 runs (5 atoms, spin-polarised): 10 s (324 k-points) and 44 s (2,592 k-points) on 4 vCPUs (AMD EPYC).", "r²SCAN single point, 2 runs (6×6×6 k-mesh, spin-polarised): 3.0 min (60 atoms) and 3.8 min (59 atoms) on 16 vCPUs (AMD EPYC).", "Together these used 2.6 vCPU-hours.", "Its runs, timed or not, include those on the perfect crystal, but not any shared ones behind its element's energy."]}}